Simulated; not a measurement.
{"formula": "Cu2InAlSe4", "space_group": "I-42m", "property": "doping limits", "method": {"name": "r²SCAN supercells of the charged native defects, at one k-point, corrected for their size, and set against HSE06's band edges", "program": "VASP 6.6.1, with our DFT code for the band edges and the permittivity, and pydefect 0.10.1 for the correction", "known_error": "Where two crystals' limits differed by 0.75 eV or more, the one with the lower value had reached the higher measured carrier density in 26 of 26 p-type pairs, mostly against three oxides, and 36 of 47 n-type ones, and in wide gaps the limits can be too hopeful by 0.7 eV or more."}, "notes": ["A limit is the Fermi level at which the first of these native defects costs nothing, and says nothing of whether a dopant dissolves or is shallow.", "The remaining notes are on the crystal's structure and ground state.", "r²SCAN puts Cu's and Ag's filled d levels too high, so such a compound's gap is typically 0.6 to 1.1 eV too narrow, and can close."], "caution": "Some of these results are doubtful; see the notes after them.", "values": {"host_band_gap_eV": 1.18, "p_type_limit_above_valence_band_eV": -0.22, "n_type_limit_below_conduction_band_eV": 0.15, "growth_for_these_limits": "the best for each doping"}, "structure": {"cell": {"a": 5.694, "c": 11.354}, "sites": [["Cu", "4d", 0, 0.5, 0.25], ["In", "2a", 0, 0, 0], ["Al", "2b", 0, 0, 0.5], ["Se", "8i", 0.2341, 0.2341, 0.3673]], "relaxed_in": "r²SCAN", "starting_structure": "a calculated one from the Alexandria database"}, "ground_state": {"method": "r²SCAN", "program": "our DFT code", "energy_above_hull_meV_per_atom": 5, "magnetic_order": "none"}, "notes_on_the_results": {"notes": ["The limits are from vacancies of Cu, In, Al and Se; interstitial Cu, In, Al and Se; the antisites Se on Cu, Se on Al, Se on In, Cu on Se, Al on Se, Al on Cu, In on Se, In on Cu, Cu on Al, Cu on In and In on Al. Net charges are in brackets, with any spin. With its electrons paired, each is taken at its usual charges, or, if it has none, at growing charges of both signs, up to one that is too great for it, and beyond 4 only as far as its ions' full charges lead. Unpaired electrons are tried where one of those states has a level for them. A listed state needn't be the defect's stable one anywhere in the gap, and at a high charge may include carriers that the host traps beside it. The supercell has 48 atoms, and its images lie 10.6 Å apart. There, at one mean-value k-point, away from Γ, VASP relaxed 80 defect structures with PBEsol, and then, with r²SCAN, each defect's best at each charge that it held. A relaxation stops, often at its first step in the second functional, once it is predicted to gain under 4 meV more in the first or 8 meV in the second, and that gain is counted. One that runs out of steps may have up to 50 meV left. The size correction (after Kumagai and Oba) uses a static permittivity of 9.9 to 10.8 by axis, from our DFT code's perturbation theory with r²SCAN. That functional gives this crystal a direct gap of only 0.43 eV, so the permittivity is a rough one, from a coarse k-mesh that avoids the points of high symmetry.", "Aligned by the mean electrostatic potential, HSE06's valence-band top lies 0.65 eV below r²SCAN's, and its conduction-band bottom 0.10 eV above r²SCAN's, whose gap is 0.44 eV with the supercell's settings. The chemical potentials are bounded by the crystal's competing phases, calculated in our DFT code with r²SCAN at 0 K. Any lower form of its own formula is ignored. These energies put the crystal 5 meV per atom above its competing phases of other formulas, which is within the functional's error, so it is taken as level with them, which narrows the chemical potentials' range or fixes them.", "p-type limit: −0.22 eV, counted from the valence-band top into the gap, and so inside the band. Only with the Fermi level there would In on Cu (2+) cost nothing. By HSE06's edges that is too near the edge to tell whether p-type doping is hindered. This is with chemical potentials, counted from the elements at 0 K, of −0.46 eV for Cu, −1.78 eV for In, −2.56 eV for Al and 0.00 eV for Se, in equilibrium with elemental Se, solid CuAlSe₂ from the Materials Project, solid CuInSe₂ from the Materials Project and solid Cu₂InSe₃ from OQMD. The limit depends on how stable solid Cu₂InSe₃ really is, for which only a predicted structure was used.", "In that growth, with the Fermi level at the valence-band top, the formation energies, in the order in which the donors would pin it, are 0.44 eV for In on Cu (2+), 0.49 eV for Al on Cu (2+), 2.27 eV for Se on Cu (3+), 0.92 eV for interstitial Cu (+), 0.95 eV for Se on Al (+), 2.89 eV for interstitial Al (3+), 1.05 eV for Se on In (+), 3.36 eV for interstitial In (3+), 3.94 eV for In on Se (3+), 1.42 eV for Se on Cu (+), 3.58 eV for interstitial Al (2+, spin 1/2), 1.82 eV for In on Cu (+, spin 1/2), 1.84 eV for Al on Cu (+, spin 1/2), 3.86 eV for interstitial In (2+, spin 1/2), 6.78 eV for Al on Se (3+), 5.60 eV for Al on Se (2+, spin 1/2), 3.77 eV for In on Se (+), 3.95 eV for interstitial In (+), 4.43 eV for Cu on Se (+) and 5.06 eV for Al on Se (+). Where a defect costs more at a greater charge, by these energies it never takes that charge with the Fermi level in the gap. In on Cu (2+) has 4 Se at 2.61 Å, where Cu had 4 Se at 2.42 Å.", "n-type limit: 0.15 eV, counted from the conduction-band bottom into the gap. With the Fermi level there, the Cu vacancy (−) and Cu on Al (−, spin 1/2) cost nothing. By HSE06's edges that is too near the edge to tell whether n-type doping is hindered. This is with chemical potentials, counted from the elements at 0 K, of 0.00 eV for Cu, −1.08 eV for In, −1.86 eV for Al and −0.58 eV for Se, in equilibrium with elemental Cu, solid CuAlSe₂ from the Materials Project and solid CuInSe₂ from the Materials Project.", "In that growth, with the Fermi level at the conduction-band bottom, the formation energies, in the order in which the acceptors would pin it, are −0.15 eV for the Cu vacancy (−), −0.15 eV for Cu on Al (−, spin 1/2), −0.05 eV for Cu on In (−, spin 1/2), −0.04 eV for Cu on Al (2−), 0.00 eV for Cu on In (2−), 1.14 eV for the Al vacancy (3−), 1.18 eV for the In vacancy (3−), 1.46 eV for the Al vacancy (2−, spin 1/2), 1.53 eV for the In vacancy (2−, spin 1/2), 4.19 eV for Cu on Se (3−), 3.45 eV for the Se vacancy (2−), 3.92 eV for interstitial Se (2−), 6.78 eV for Al on Se (3−), 2.61 eV for the Se vacancy (−, spin 1/2), 5.78 eV for Al on Se (2−, spin 1/2), 2.98 eV for Cu on Se (−), 3.54 eV for interstitial Se (−, spin 1/2), 3.71 eV for In on Se (−) and 4.69 eV for Al on Se (−). Where a defect costs more at a greater charge, by these energies it never takes that charge with the Fermi level in the gap. Around the Cu vacancy (−), its 4 nearest Se (at first 2.42 Å away) move about 0.1 Å inwards.", "The Se vacancy (2+), the Se vacancy (+), Se on Cu (2+), Se on Al (3+), Se on Al (2+), Se on In (3+), Se on In (2+), Cu on Se (3+), Cu on Se (2+), Al on Se (5+), Al on Se (4+), In on Se (5+), In on Se (2+) and In on Se (4+) are left out, since each doesn't hold that charge here, and takes electrons from the valence band or from distant atoms. Cu on Se (2−), Cu on Se (4−), Al on Se (4−), In on Se (3−), In on Se (2−), In on Al (2−) and In on Al (−) are left out, since each doesn't hold that charge here, and gives electrons to the conduction band or to distant atoms. Whether a defect holds a charge was tested only in PBEsol or r²SCAN, so a state that is left out might be held with the Fermi level between r²SCAN's band edge and HSE06's. The p-type limit lies beyond r²SCAN's own band edge, so such a state could pin the Fermi level sooner. A hole or an electron in a wide orbital that is made of a band's own states is taken to move with that band's edge from r²SCAN to HSE06. The formation energies above include that change, which is 1.29 eV for Cu on Se (+), 1.29 eV for Al on Se (3+), 0.10 eV for Al on Cu (+, spin 1/2), 0.10 eV for In on Cu (+, spin 1/2), 0.19 eV for the Se vacancy (2−), 0.65 eV for the Al vacancy (2−, spin 1/2) and 0.65 eV for the In vacancy (2−, spin 1/2).", "Another form of this crystal is 1 meV per atom lower, so this one may be unstable to a distortion that this supercell can't hold."]}, "run_times": {"this_property": ["Our DFT code, r²SCAN single point (8 atoms, 75 k-points): 9 s on 4 vCPUs (Intel Xeon).", "Our DFT code, HSE06 single point with band energies (8 atoms, 75 k-points, bands at 1 k-point): 45 s on 16 vCPUs (Intel Xeon).", "Our DFT code, r²SCAN single point with band energies (8 atoms, 5×5×5 k-mesh, bands at 4 k-points): 9 s on 4 vCPUs (Intel Xeon).", "Our DFT code, r²SCAN DFPT permittivity and Born charges with their ground state (8 atoms, 75 k-points): 17 min on 4 vCPUs (Intel Xeon).", "Our DFT code, r²SCAN DFPT Γ-point phonons with their ground state (8 atoms, 75 k-points): 16 min on 16 vCPUs (Intel Xeon).", "pydefect, finite-size charge corrections, 120 runs: 2 to 4 s each on 4 vCPUs, summing to 5.0 min.", "Its runs, timed or not, include those on the perfect crystal, and any on an element, but not those behind its hull of competing phases."]}}